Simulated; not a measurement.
{"formula": "CuCrZrS4", "space_group": "P2", "property": "effective masses", "method": {"name": "r²SCAN without spin–orbit coupling or phonons, as the bare bands' conductivity masses, averaged over each edge's carriers at 300 K", "program": "The DFT code and BoltzTraP2 26.3.1", "known_error": "We have no test on magnets, whose masses depend strongly on the functional."}, "notes": ["A carrier's mass is the harmonic mean over directions.", "The distance to the next band is the least at one k-point, among the states within 0.1 eV of the edge.", "The moments are held in their order, which a real crystal may have lost at 300 K. Another order, even of nearly the same energy, can halve or double a heavy mass.", "The remaining notes are on the crystal's structure and ground state.", "r²SCAN can choose the wrong magnetic order, or give one to a crystal that really has none."], "caution": "Some of these results are doubtful; see the notes after them.", "values": {"electron_mass_mₑ": 1.3, "electron_masses_by_direction_mₑ": {"along b": 0.98, "at 9° from c": 1.3, "at 9° from the normal to the bc plane": 2.4}, "electron_density_of_states_mass_mₑ": 1.6, "effective_density_of_conduction_states_at_300_K_per_cm3": 4.9e+19, "distance_to_the_next_conduction_band_of_its_spin_eV": 0.06, "hole_mass_mₑ": 1.2, "hole_masses_by_direction_mₑ": {"at 11° from a": 0.65, "at 11° from the normal to the ab plane": 2.2, "along b": 2.4}, "hole_density_of_states_mass_mₑ": 2.0, "effective_density_of_valence_states_at_300_K_per_cm3": 7.4e+19, "distance_to_the_next_valence_band_of_its_spin_eV": 0.06}, "structure": {"cell": {"a": 5.971, "b": 7.225, "c": 6.11, "beta": 97.44}, "sites": [["Cu", "1a", 0, 0, 0], ["Cu", "1a", 0, 0.4535, 0], ["Cr", "1c", 0.5, 0.3828, 0], ["Cr", "1d", 0.5, 0.1276, 0.5], ["Zr", "1c", 0.5, 0.8965, 0], ["Zr", "1d", 0.5, 0.62, 0.5], ["S", "2e", 0.2544, 0.8907, 0.3113], ["S", "2e", 0.2554, 0.6236, 0.8148], ["S", "2e", 0.2624, 0.1471, 0.7976], ["S", "2e", 0.2696, 0.369, 0.2959]], "relaxed_in": "r²SCAN", "starting_structure": "a calculated one from the Alexandria database"}, "ground_state": {"method": "r²SCAN", "program": "dft", "energy_above_hull_meV_per_atom": 76, "magnetic_order": "antiferromagnetic"}, "notes_on_the_results": {"notes": ["The gap of these bands, 0.79 eV, is well under HSE06's, 1.44, but HSE06 can overstate the gaps of such compounds, so either may be the nearer.", "The magnetic cell is twice as large as the crystal's primitive cell. That folds the bands, so the next band can be the same one, brought from another wavevector.", "The remaining notes are on the crystal's structure and ground state.", "The crystal lies 76 meV per atom above another structure of this formula, one from the Materials Project in space group Imma.", "Without a U, the gap in r²SCAN of a compound with moments on an open d shell can be several times too narrow."]}, "run_times": {"this_property": ["r²SCAN single point with band energies, 8 runs (28 atoms, 80 k-points, spin-polarised): from 33 s (bands at 44 k-points) to 6.6 min (bands at 160 k-points) on 16 vCPUs, summing to 28 min.", "BoltzTraP2, band interpolation and Boltzmann transport (28 atoms, 14 bands, 524 irreducible k-points): 8 s on 4 vCPUs (AMD EPYC).", "Together these used 7.4 vCPU-hours."]}}